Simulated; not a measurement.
{"formula": "Be2(BO3)(OH)·H2O", "space_group": "P1", "property": "band gap under pressure", "method": {"name": "r²SCAN+rVV10, from cells of slightly less and more volume with the shape and atoms relaxed, at 0 K", "program": "dft", "known_error": "In our tests of r²SCAN on nine mostly stiff crystals without moments, the gap's dE/d ln V was on average 1.0 eV from the measured one and its dE/dP 7 meV per GPa, though a soft crystal's error per GPa can be many times that."}, "notes": ["Its molecules, chains or layers are only weakly bound to one another, so the modulus, and any slope per GPa, is rough.", "The remaining notes are on the crystal's structure and ground state.", "The gap in r²SCAN+rVV10 is typically 20 to 30% too narrow, by our tests."], "values": {"gap_slope_with_pressure_meV_per_GPa": 59.5, "gap_slope_with_log_volume_eV": -3.6, "least_direct_gap_slope_with_log_volume_eV": -4.77, "hydrostatic_bulk_modulus_GPa": 60.6}, "structure": {"cell": {"a": 4.413, "b": 4.427, "c": 5.241, "alpha": 91.36, "beta": 91.08, "gamma": 119.84}, "sites": [["Be", "1a", 0, 0, 0], ["Be", "1a", 0.3391, 0.678, 0.2064], ["H", "1a", 0.1253, 0.8639, 0.6099], ["H", "1a", 0.2359, 0.4684, 0.583], ["H", "1a", 0.7478, 0.8681, 0.6072], ["B", "1a", 0.6704, 0.3404, 0.0981], ["O", "1a", 0.3456, 0.6987, 0.5123], ["O", "1a", 0.3617, 0.0321, 0.1011], ["O", "1a", 0.6708, 0.6499, 0.101], ["O", "1a", 0.9797, 0.3398, 0.0917], ["O", "1a", 0.9941, 0.9798, 0.6845]], "relaxed_in": "r²SCAN+rVV10", "starting_structure": "a calculated one from the Open Quantum Materials Database"}, "ground_state": {"method": "r²SCAN+rVV10", "program": "dft", "energy_above_hull_meV_per_atom": 0, "band_gap_eV": 6.07, "magnetic_order": "none"}, "notes_on_the_results": {"notes": ["With 2% less and more volume (steps of 0.02 in ln V), and the shape and atoms relaxed, the pressure changes by +1.27 and −1.15 GPa, which is a bulk modulus of 60.6 GPa. Each 1% of volume changes a by 0.10%, b by 0.11% and c by 0.80%, and the angles too.", "The r²SCAN+rVV10 gap changes by +72 meV when squeezed and by −72 meV when stretched, so dE/d ln V is −3.60 eV and dE/dP is 59.5 meV per GPa.", "The least direct gap changes by +95 meV when squeezed and by −96 meV when stretched, so its dE/d ln V is −4.77 eV and its dE/dP is 78.8 meV per GPa."]}, "run_times": {"this_property": ["r²SCAN+rVV10 relaxation in a fixed cell, 9 runs (11 atoms, 504 k-points): from 12 s (1 step) to 24 s (5 steps) on 16 vCPUs (AMD EPYC), summing to 3.1 min.", "r²SCAN+rVV10 single point with band energies, 3 runs (11 atoms, 120 k-points): from 8 s (bands at 180 k-points) to 12 s (bands at 176 k-points) on 16 vCPUs (AMD EPYC), summing to 29 s.", "Together these used 57 vCPU-minutes."]}}